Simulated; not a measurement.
{"formula": "Ag4Au4In", "space_group": "I4/mmm", "property": "Raman spectrum", "method": {"name": "harmonic modes at Γ, from force constants by perturbation theory in r²SCAN", "program": "The DFT code, with our own scripts for the modes and their symmetries", "known_error": "In our tests on 8 metals, half of 23 measured Raman lines were met within 2.1%, but three were 13 to 15% off."}, "notes": ["The lines' areas aren't calculated.", "The k-points can move a metal's low modes far: in our tests a denser mesh raised one by half in one metal, and made a large imaginary one real in another.", "The values leave out spin–orbit coupling."], "caution": "Some of these results are doubtful; see the notes after them.", "values": {"lines_allowed_by_symmetry": 8, "strongest_line_cm-1": null, "strongest_line_percent_of_area": null, "strongest_line_efficiency_1e-9_per_cm_per_sr": null, "total_efficiency_1e-9_per_cm_per_sr": null, "lines": [{"frequency_cm-1": 71, "symmetry": "B1g", "kinetic_energy_and_motion": "Au 78%, Ag 22%"}, {"frequency_cm-1": 73, "symmetry": "B2g", "kinetic_energy_and_motion": "Au 84%, Ag 16%"}, {"frequency_cm-1": 78, "symmetry": "Eg", "kinetic_energy_and_motion": "Au 73%, Ag 27%"}, {"frequency_cm-1": 108, "symmetry": "A1g", "kinetic_energy_and_motion": "Au 99%"}, {"frequency_cm-1": 116, "symmetry": "Eg", "kinetic_energy_and_motion": "Ag 73%, Au 27%"}, {"frequency_cm-1": 117, "symmetry": "B1g", "kinetic_energy_and_motion": "Ag 78%, Au 22%"}, {"frequency_cm-1": 138, "symmetry": "B2g", "kinetic_energy_and_motion": "Ag 84%, Au 16%"}, {"frequency_cm-1": 140, "symmetry": "A1g", "kinetic_energy_and_motion": "Ag 99%"}], "optical_modes_by_where_symmetry_allows_them": {"Raman": "2A1g + 2B1g + 2B2g + 2Eg", "infrared": "2A2u + 4Eu", "neither Raman nor infrared": "2A2g + B1u + B2u"}}, "structure": {"cell": {"a": 8.843, "c": 4.104}, "sites": [["Ag", "8i", 0.3363, 0, 0], ["Au", "8h", 0.3319, 0.3319, 0], ["In", "2a", 0, 0, 0]], "relaxed_in": "r²SCAN", "starting_structure": "a calculated one from the Alexandria database"}, "ground_state": {"method": "r²SCAN", "program": "dft", "energy_above_hull_meV_per_atom": 20, "magnetic_order": "none"}, "notes_on_the_results": {"notes": ["In r²SCAN the crystal has no gap, so any laser would be in resonance.", "A separate calculation of its harmonic spectrum, by frozen waves, found no imaginary mode at its own wavevectors."]}, "run_times": {"this_property": ["r²SCAN DFPT Γ-point phonons with their ground state (9 atoms, 648 k-points): 13 min on 16 vCPUs (Intel Xeon)."]}}